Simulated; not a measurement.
{"title": "HCl(g) → Cl* + H*, at the two atoms of one dimer (bare As and bare As) on GaAs(001)-c(4×4)β", "sort": "dissociative adsorption", "process": "epitaxy on GaAs from the vapour, or its doping, pretreatment or contamination", "equation": "HCl(g) → Cl* + H*", "surface": "GaAs(001)-c(4×4)β: blocks of three As dimers on a whole layer of As. It is clean. The site is the two atoms of one dimer (As and As), which are bare. That dimer is the middle one of its block. In the equation, * marks a group on the surface.", "molecules": ["hydrogen chloride"], "series": [{"series": "dissociative adsorption, as the reaction changes (crystal: GaAs; face: (001)-c(4×4)β; cover of the other sites: none; at the two atoms of one dimer (bare As and bare As))", "what_changes": "the reaction", "here": "HCl(g) → Cl* + H*"}, {"series": "dissociative adsorption, as the crystal changes (reaction: HCl(g) → Cl* + H*; face: (001)-c(4×4)β; cover of the other sites: none; at the two atoms of one dimer (bare As and bare As))", "what_changes": "the crystal", "here": "GaAs"}, {"series": "dissociative adsorption, as the face changes (reaction: HCl(g) → Cl* + H*; crystal: GaAs; cover of the other sites: none)", "what_changes": "the face", "here": "(001)-c(4×4)β, at the two atoms of one dimer (bare As and bare As)"}], "method": {"slab": "The slab has 8 atomic layers, and was built at the bulk's r²SCAN+rVV10 lattice constants. Its lowest two layers are held, as is the underside's ending of H on three dangling bonds in four. The top's reconstruction and cover were chosen, and weren't tested against others. For this record DFT relaxed all but the 28 held atoms of the slab's 74 (Ga₂₄As₃₈H₁₂), in a periodic cell of 11.30 by 11.30 Å at 90° (1.28 nm²) that is 27.5 Å high.", "dft": "Plane-wave PAW DFT in our DFT code, with a cutoff of 510 eV (around which the plane waves fade out), a 2×2 mesh of k-points shifted from Γ by 0.5 and 0.5 of a step, Gaussian smearing of 0.02 eV and a dipole correction. Each gas is one molecule in a box, at the same cutoff. Structures were converged on r²SCAN+rVV10's own forces, to 0.03 eV/Å unless a doubt says otherwise, by our optimiser, in which a learned potential only chooses the next point. Each energy is then a single point with a search for lower electronic states, magnetic ones included. The values in HSE06-D3(BJ), rev-vdW-DF2 and RPBE are such single points on r²SCAN+rVV10's structures, and not those methods' own minima or saddles. RPBE has no dispersion term, so can put a state that dispersion binds, as it does a large adsorbed molecule, far too high.", "search": "Paths were searched with the potential PET-MAD (PET-MAD-S 1.6, learned from r²SCAN without spin), with D3(BJ) added. From 2 choices of reacting atoms it relaxed 97 poses with the bonds half made, tried to climb from 3 of them to saddles, and drove the bonds from 10 other starts, and found 13 paths, repeats included. One of the lowest paths was then tried in DFT. Each saddle has a negative curvature in DFT, and was followed down on both sides. A lower path, or another reaction altogether, may exist. Any barrier between the gas and the path's start wasn't searched for in DFT.", "zero_point_terms": "They are harmonic, from the vibrations of 8 atoms at and around the reacting bonds, with all the others held. Each is for r²SCAN+rVV10's own states, and needn't suit a method whose value is between others.", "warnings": "The optimiser's points go through the program's interface for dynamics, which can warn of a trajectory's energy whenever the search jumps to an unrelated structure. A real change of electronic state at a given structure shows against its single point, and is then listed as a doubt."}, "known_errors": ["This sort of step missed our check against measurements. Against 3 measured activation energies of hydrides' and HCl's sticking on Si(001) and Ge(001), with zero-point terms added and the lowest of our mechanisms for each, r²SCAN+rVV10 was off by 0.33 eV on average (98% of their mean size), and too low in each. On the same structures the error was 0.26 eV (77%) in HSE06-D3(BJ), 0.21 eV (62%) in rev-vdW-DF2, 0.19 eV (57%) in RPBE. An apparent activation energy of sticking is only a rough measure of the saddle's energy from the gas.", "In 94 random steps of this kind, a second search with two to four times the tries found a path more than 0.1 eV lower, or one with no barrier, in 6, where barriers averaged 1.0 eV. Six slower ones hadn't ended, and neither search can find a mechanism that wasn't among its routes.", "On our structures, mostly of non-metals, VASP's single points repeated 133 of r²SCAN+rVV10's barriers to 0.008 eV on average (1% of their mean size), and 159 reaction energies to 0.012 eV (1%). A finer k-mesh moved such values by under 0.01 eV on average (under 1%), and by 0.17 eV at most.", "Energies are electronic ones, extrapolated to no smearing, with no zero-point, thermal or entropy terms and no spin–orbit coupling. They hold for this slab and coverage, and the slab's size wasn't varied for this case."], "reacting_bonds": {"site_and_mechanism": "Cl goes to a surface As atom and H to the other", "bonds_to_form": ["Cl75–As4", "H76–As6"], "bonds_to_break": ["Cl75–H76"], "bonds_free_to_break_or_stay": ["As4–As6"]}, "outcome": "One saddle was found on the path.", "values": [{"quantity": "barrier", "definition": "The energy of the saddle less that of the adsorbed complex. The path itself starts 0.05 eV above the latter, and no barrier between those two was calculated.", "eV": {"r²SCAN+rVV10": 0.89, "HSE06-D3(BJ)": 0.96, "rev-vdW-DF2": 0.8, "RPBE": 1.01}, "agreement": "The slab's 3 methods with dispersion span 0.16 eV, or 18% of r²SCAN+rVV10's value.", "zero_point_term_to_add_eV": {"r²SCAN+rVV10": -0.03}}, {"quantity": "saddle's energy from the gas", "definition": "The energy of the saddle less that of the reactants apart. It's negative where the saddle lies below the gas's level.", "eV": {"r²SCAN+rVV10": 0.69, "HSE06-D3(BJ)": 0.73, "rev-vdW-DF2": 0.62, "RPBE": 1.06}, "agreement": "The slab's 3 methods with dispersion agree on the sign, and span 0.11 eV, or 16% of r²SCAN+rVV10's value. RPBE, without dispersion, has the same sign as r²SCAN+rVV10.", "zero_point_term_to_add_eV": {"r²SCAN+rVV10": -0.01}}, {"quantity": "reverse barrier", "definition": "The energy of the saddle less that of the path's end.", "eV": {"r²SCAN+rVV10": 0.17, "HSE06-D3(BJ)": 0.19, "rev-vdW-DF2": 0.16, "RPBE": 0.16}, "agreement": "The slab's 3 methods with dispersion span 0.03 eV, or 18% of r²SCAN+rVV10's value.", "zero_point_term_to_add_eV": {"r²SCAN+rVV10": -0.05}}, {"quantity": "largest rise", "definition": "Each method's own largest rise from one state to a later one, between the reactants and the products, among the states that it calculated. In r²SCAN+rVV10 it's from the adsorbed complex to the saddle.", "eV": {"r²SCAN+rVV10": 0.89, "HSE06-D3(BJ)": 0.96, "rev-vdW-DF2": 0.8, "RPBE": 1.06}, "agreement": "The slab's 3 methods with dispersion span 0.16 eV, or 18% of r²SCAN+rVV10's value.", "zero_point_term_to_add_eV": {"r²SCAN+rVV10": -0.03}}, {"quantity": "adsorption energy", "definition": "The energy of the adsorbed complex less that of the reactants apart. It's negative where the gas binds, before it reacts. Only places near the reacting sites were searched.", "eV": {"r²SCAN+rVV10": -0.2, "HSE06-D3(BJ)": -0.24, "rev-vdW-DF2": -0.18, "RPBE": 0.05}, "agreement": "The slab's 3 methods with dispersion agree on the sign, and span 0.06 eV, or 30% of r²SCAN+rVV10's value. RPBE, without dispersion, has the opposite sign to r²SCAN+rVV10.", "zero_point_term_to_add_eV": {"r²SCAN+rVV10": 0.03}}, {"quantity": "reaction energy", "definition": "The energy of the path's end less that of the reactants apart. It's negative where the step releases energy. The product is the minimum in which this path ends, and may not be the lowest.", "eV": {"r²SCAN+rVV10": 0.52, "HSE06-D3(BJ)": 0.53, "rev-vdW-DF2": 0.46, "RPBE": 0.9}, "agreement": "The slab's 3 methods with dispersion agree on the sign, and span 0.07 eV, or 13% of r²SCAN+rVV10's value. RPBE, without dispersion, has the same sign as r²SCAN+rVV10.", "zero_point_term_to_add_eV": {"r²SCAN+rVV10": 0.04}}, {"quantity": "reaction energy to the lowest product found", "definition": "The same equation's energy, to the lowest product of a separate search over sites and conformers, which was built by rule and relaxed by DFT. No path to that product was calculated. This case's series take this value. Its route or site, before it relaxed: Cl goes to a surface As atom and H to the other. In it As4 is bonded to H76, As11 and As10; As6 is bonded to Cl75, As12 and As14; Cl75 is bonded to As6; H76 is bonded to As4.", "eV": {"r²SCAN+rVV10": -0.27, "HSE06-D3(BJ)": -0.31, "rev-vdW-DF2": -0.18, "RPBE": 0.24}, "agreement": "The slab's 3 methods with dispersion agree on the sign, and span 0.13 eV, or 48% of r²SCAN+rVV10's value. RPBE, without dispersion, has the opposite sign to r²SCAN+rVV10."}], "rate_constants": {"about": "log₁₀ of rates in s⁻¹ over one saddle at one site, by harmonic transition-state theory. Each takes its method's energies, and r²SCAN+rVV10's quantum vibrations of the atoms that the zero-point terms cover, with those under 50 cm⁻¹ raised to that. The spread is that of the methods with dispersion. It isn't the whole error, since tunnelling, other paths, anharmonic motion and the other atoms' entropy are left out. None is given where a barrier is too low for the theory, or from a molecule that the method binds by under 3kT. They haven't been checked against measurements, and aren't rates of growth or etching.", "tables": [{"of": "From the gas over the saddle. It's for a free site and an ideal gas at 1 Torr, and holds while adsorbed molecules mostly desorb again. None is given where they would mostly fill the site.", "rates": [{"celsius": 400, "log10_per_second": {"r²SCAN+rVV10": -2.2, "HSE06-D3(BJ)": -2.4, "rev-vdW-DF2": -1.7, "RPBE": -4.9}, "spread_in_decades": 0.7}, {"celsius": 550, "log10_per_second": {"r²SCAN+rVV10": -1.2, "HSE06-D3(BJ)": -1.4, "rev-vdW-DF2": -0.8, "RPBE": -3.4}, "spread_in_decades": 0.6}, {"celsius": 700, "log10_per_second": {"r²SCAN+rVV10": -0.5, "HSE06-D3(BJ)": -0.6, "rev-vdW-DF2": -0.1, "RPBE": -2.4}, "spread_in_decades": 0.5}]}, {"of": "From the adsorbed complex over the saddle. The molecule can desorb instead, so this doesn't rank gases by how readily they react.", "rates": [{"celsius": 400, "log10_per_second": {"r²SCAN+rVV10": null, "HSE06-D3(BJ)": 4.9, "rev-vdW-DF2": null, "RPBE": null}}]}, {"of": "Backwards from the path's end over the saddle.", "rates": [{"celsius": 400, "log10_per_second": {"r²SCAN+rVV10": 11.8, "HSE06-D3(BJ)": 11.7, "rev-vdW-DF2": 11.9, "RPBE": 12.0}, "spread_in_decades": 0.2}, {"celsius": 550, "log10_per_second": {"r²SCAN+rVV10": 12.0, "HSE06-D3(BJ)": 11.9, "rev-vdW-DF2": 12.1, "RPBE": 12.2}, "spread_in_decades": 0.2}, {"celsius": 700, "log10_per_second": {"r²SCAN+rVV10": 12.2, "HSE06-D3(BJ)": 12.1, "rev-vdW-DF2": 12.3, "RPBE": 12.3}, "spread_in_decades": 0.2}]}]}, "states": {"about": "All of these are r²SCAN+rVV10's, unless a key names another method. An atom's number is its place in the cell, and a bonded neighbour is any atom within about 1.3 times the sum of the covalent radii, which at a saddle can be a mere contact. Energies count from the surface before the step, with any arriving gas far away. An imaginary wavenumber is from DFT's curvature along a direction that the optimiser's model gave, so its size is a lower limit. Stiff vibrations are the harmonic ones above 1300 cm⁻¹, of the atoms around the reacting bonds alone. Bader's charges are left out where their basins were doubtful, and on a slab with covalent bonds between like atoms, where their signs can mislead. Löwdin's are on another scale, and are too positive by the electrons that their orbitals miss, as their mean shows. A slab's gap and edges are those of the whole thin slab at its k-points, surface states and underside included, so they aren't the material's own. Those points omit Γ, so they can overstate even the slab's gap, and serve only to compare states. Where a molecule has no bound empty level, its LUMO is a state of its box. The dipole is the whole cell's, and is positive where its positive end is on top.", "in_order": [{"state": "the surface before the step", "is": "a minimum", "lengths_Å": {"As4–As6": 2.57}, "bonded_neighbours_Å": {"As4": "As10 2.50, As11 2.50, As6 2.57", "As6": "As12 2.50, As14 2.50, As4 2.57"}, "loewdin_charges_e": {"As4": 0.08, "As6": 0.08, "mean of all atoms": 0.03}, "gap_eV": {"r²SCAN+rVV10": 1.23, "HSE06-D3(BJ)": 1.66}, "band_edges_from_the_vacuum_eV": {"r²SCAN+rVV10": {"highest_filled": -5.29, "lowest_empty": -4.06}, "HSE06-D3(BJ)": {"highest_filled": -5.51, "lowest_empty": -3.84}}, "dipole_e_Å": -0.42}, {"state": "the arriving gas", "is": "a molecule of HCl", "lengths_Å": {"Cl75–H76": 1.28}, "stiff_vibrations_per_cm": [2974], "bonded_neighbours_Å": {"Cl75": "H76 1.28", "H76": "Cl75 1.28"}, "loewdin_charges_e": {"Cl75": -0.19, "H76": 0.28, "mean of all atoms": 0.05}, "homo_lumo_gap_eV": {"r²SCAN+rVV10": 7.77, "HSE06-D3(BJ)": 8.29}}, {"state": "the adsorbed complex", "is": "a minimum off the path, the lowest that was found with the gas whole, which may lie at another site", "energy_eV": -0.2, "lengths_Å": {"Cl75–H76": 1.3, "H76–As1": 2.45, "Cl75–As1": 3.65}, "stiff_vibrations_per_cm": [2615], "bonded_neighbours_Å": {"As1": "As7 2.47, As14 2.49, As5 2.59", "Cl75": "H76 1.30", "H76": "Cl75 1.30"}, "loewdin_charges_e": {"As1": 0.05, "Cl75": -0.2, "H76": 0.23, "mean of all atoms": 0.03}, "gap_eV": {"r²SCAN+rVV10": 1.23, "HSE06-D3(BJ)": 1.66}, "dipole_e_Å": -0.58}, {"state": "the path's start", "is": "a minimum", "energy_eV": -0.15, "lengths_Å": {"Cl75–As4": 3.96, "H76–As6": 2.65, "Cl75–H76": 1.29, "As4–As6": 2.57}}, {"state": "the saddle", "is": "a saddle", "energy_eV": 0.69, "lengths_Å": {"Cl75–As4": 3.0, "H76–As6": 1.56, "Cl75–H76": 2.01, "As4–As6": 2.53}, "angles_deg": {"H76–Cl75–As4": 69, "As6–As4–Cl75": 66, "Cl75–H76–As6": 117, "As4–As6–H76": 90}, "imaginary_wavenumber_per_cm": 553, "stiff_vibrations_per_cm": [1841], "bonded_neighbours_Å": {"As4": "As10 2.51, As6 2.53, As11 2.54", "As6": "H76 1.56, As12 2.49, As14 2.49, As4 2.53", "Cl75": "none", "H76": "As6 1.56"}, "loewdin_charges_e": {"As4": 0.21, "As6": 0.29, "Cl75": -0.47, "H76": 0.13, "mean of all atoms": 0.03}, "gap_eV": {"r²SCAN+rVV10": 1.04, "HSE06-D3(BJ)": 1.48}, "dipole_e_Å": -0.79}, {"state": "the path's end", "is": "a minimum", "energy_eV": 0.52, "lengths_Å": {"Cl75–As4": 2.56, "H76–As6": 1.51, "Cl75–H76": 2.83, "As4–As6": 2.53}, "stiff_vibrations_per_cm": [2216], "bonded_neighbours_Å": {"As4": "As6 2.53, As10 2.53, As11 2.69, Cl75 2.56", "As6": "H76 1.51, As14 2.48, As12 2.49, As4 2.53", "Cl75": "As4 2.56", "H76": "As6 1.51"}, "loewdin_charges_e": {"As4": 0.3, "As6": 0.34, "Cl75": -0.43, "H76": 0.09, "mean of all atoms": 0.03}, "gap_eV": {"r²SCAN+rVV10": 0.92, "HSE06-D3(BJ)": 1.37}, "dipole_e_Å": -0.64}]}, "structures": {"about": "Positions in Å of the reacting groups and the atoms that hold them, with the vacuum along +z. The slab is periodic in its plane, so two bonded atoms may be printed a cell apart. The minima and saddles are r²SCAN+rVV10's.", "the path's start": "As4 6.19 6.20 16.73; As6 8.01 8.02 16.70; As10 7.18 4.41 15.29; As11 4.41 7.18 15.27; As12 9.81 7.05 15.28; As14 7.05 9.82 15.27; Cl75 8.54 6.16 19.92; H76 8.50 7.22 19.18", "the saddle": "As4 6.17 6.17 16.80; As6 7.94 7.95 16.48; As10 7.20 4.38 15.37; As11 4.40 7.16 15.27; As12 9.90 6.98 15.30; As14 7.00 9.91 15.25; Cl75 8.41 6.03 18.81; H76 8.31 7.86 17.99", "the path's end": "As4 6.31 6.15 16.99; As6 7.96 7.98 16.42; As10 7.23 4.38 15.43; As11 4.42 7.12 15.33; As12 9.95 6.97 15.32; As14 6.98 9.90 15.20; Cl75 8.20 5.82 18.67; H76 8.34 8.50 17.79"}, "run_times": ["relaxations with the learned potential PET-MAD and D3(BJ) (74 atoms): 26 s on 8 vCPUs (AMD EPYC).", "search for the step's paths with the learned potential PET-MAD and D3(BJ) (76 atoms): 543 s on 16 vCPUs (AMD EPYC).", "r²SCAN+rVV10 relaxation in our DFT code, with the learned potential PET-MAD choosing the steps, 9 runs (74 to 76 atoms): 61 to 468 s each on 16 vCPUs (AMD EPYC, Intel Xeon).", "r²SCAN+rVV10 single point in our DFT code, with a search for lower electronic states, 12 runs (74 to 76 atoms): 110 to 523 s each on 16 vCPUs (AMD EPYC, Intel Xeon, Intel Xeon 6975P-C).", "r²SCAN+rVV10 relaxation of a molecule in our DFT code, with the learned potential PET-MAD choosing the steps (2 atoms): 14 s on 8 vCPUs (AMD EPYC).", "r²SCAN+rVV10 single point of a molecule in our DFT code, with a search for lower electronic states (2 atoms): 17 s on 8 vCPUs (AMD EPYC).", "r²SCAN+rVV10 search for saddles and their ends in our DFT code, with the learned potential PET-MAD choosing the steps (76 atoms): 1,552 s on 16 vCPUs (Intel Xeon).", "search for the lowest product with the learned potential PET-MAD and D3(BJ) (76 atoms): 110 s on 16 vCPUs (Intel Xeon).", "rev-vdW-DF2 single point in our DFT code, with a search for lower electronic states, 2 runs (74 to 76 atoms): 71 to 330 s each on 16 vCPUs (AMD EPYC, AMD EPYC 9755).", "RPBE single point in our DFT code, with a search for lower electronic states, 2 runs (74 to 76 atoms): 68 to 81 s each on 16 vCPUs (AMD EPYC).", "HSE06-D3(BJ) single point in our DFT code, with a search for lower electronic states (76 atoms): 24 s on one H100.", "ωB97M-V single point in our DFT code, with a search for lower electronic states (76 atoms): 60 s on one H100.", "rev-vdW-DF2 single point of a molecule in our DFT code, with a search for lower electronic states (2 atoms): 9 s on 8 vCPUs (AMD EPYC).", "RPBE single point of a molecule in our DFT code, with a search for lower electronic states (2 atoms): 5 s on 8 vCPUs (AMD EPYC).", "HSE06-D3(BJ) single point of a molecule in our DFT code, with a search for lower electronic states (2 atoms): 9 s on 8 vCPUs (AMD EPYC).", "HSE06-D3(BJ) single point in our DFT code, with a search for lower electronic states (74 atoms): 681 s on 16 vCPUs (AMD EPYC).", "rev-vdW-DF2 single points on 3 structures in our DFT code, with a search for lower electronic states (76 atoms): 458 s on 16 vCPUs (Intel Xeon).", "RPBE single points on 3 structures in our DFT code, with a search for lower electronic states (76 atoms): 1,031 s on 16 vCPUs (Intel Xeon).", "HSE06-D3(BJ) single points on 3 structures in our DFT code, with a search for lower electronic states (76 atoms): 2,484 s on 16 vCPUs (AMD EPYC).", "r²SCAN+rVV10 force constants by finite differences in our DFT code, 4 runs (74 to 76 atoms): 542 to 2,142 s each on 16 vCPUs (AMD EPYC, Intel Xeon).", "r²SCAN+rVV10 force constants by finite differences in our DFT code (2 atoms): 20 s on 8 vCPUs (AMD EPYC)."]}